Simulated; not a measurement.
{"property": "hyperfine couplings of a paramagnetic defect, as ESR and ENDOR would see them", "host": "θ-Al₂O₃", "formula": "Al2O3", "defect": "Mg on a site of Al", "symbol": "Mg_Al", "charge": 1, "spin_S": "1", "lies_on": "site 2 of Al's 2 kinds (6 O at a mean 1.93 Å in the crystal)", "method": "Every coupling is calculated by DFT, and not measured, in the plane-wave PAW program VASP 6.6.1 (a patched build), with the tensors as in Szász, Hornos, Marsman and Gali (Phys. Rev. B 88, 075202). Each is under its method's name: the screened hybrid HSE06; DD-PBE0, an unscreened hybrid with a share of 1/ε∞ = 0.332 of exact exchange (with ε∞ from r²SCAN in our DFT code); the meta-GGA r²SCAN; or the GGA PBEsol. With less exact exchange a trapped carrier tends to spread further. The cell has 190 sites, on r²SCAN's lattice from our DFT code, with the Γ point alone, a cutoff of 405 eV and the PAW files Al_GW, Mg_pv and O. The starting structure and the spin came from an earlier search over sites, shapes and spins, in r²SCAN and HSE06 in our DFT code. HSE06 relaxed it at that spin, aiming at forces under 0.05 eV/Å. Each method was then made self-consistent at that one structure and spin, from HSE06's orbitals. The contact term includes VASP's perturbative term for the core's polarisation at O, which VASP finds with a GGA's potential in every method. It leaves out the frozen core's polarisation at Al and Mg. No zero-field splitting is given, since this method can't give one for spins on heavier atoms or on separate anions. The calculation is scalar-relativistic, with no spin–orbit coupling, and so has no g shift and no orbital term. It has no vibrations either. Nuclear spins, moments and abundances are from EasySpin's table, after Stone (IAEA INDC(NDS)-0658 and 0650).", "lab_check": "For nuclei other than transition-metal guests' own, the method passed its check against 73 measured couplings of 45 centres: HSE06's median error in a coupling's size was 7%, with 65 within 30%. DD-PBE0's was 7%, r²SCAN's 10% and PBEsol's 19%. HSE06's median error in 16 measured quadrupole couplings' sizes was 8%, and 58 of 71 centres had the point group of their source's model. Signs weren't checked, and many of the measured values were read from abstracts or from others' tables. Another 8 measured centres have no finished calculation.", "known_error": "In tests in HSE06 on a few centres, the largest coupling of the atom with the most spin changed by up to 7% in a cell twice as large (5 centres, in SiC, AlN, Si₃N₄ and HfO₂), by up to 3% with a higher cutoff and finer grids (9 centres), and by under 1% when relaxed further (10). In the first two of those tests, weaker couplings changed by up to 11% and 6%. All of those were at the Γ point. For five more centres in smaller cells of InGaZnO₄, In₂O₃ and ZnO, three of them at a mean-value point, the higher cutoff and finer grids changed none by over 4%. In narrower gaps the spin reaches further, and the errors are larger: for Se⁺ in Si, in PBEsol, 512 sites on a mesh changed the nearest Si's coupling by about 20%, and a weaker one by over a factor of two. Each PAW file was tested on a few small radicals or free ions, against all-electron X2C in PySCF in the same functional, with the coupling's operator by our own code. Each isotope below has VASP's error in a for the worst test with s-like spin, and for the worst with pure p or d spin, whose a comes from polarisation alone, where there was such a test. Those errors are percentages of the all-electron HSE06 value, and a positive one lies on the side away from zero. With p or d spin, much of r²SCAN's and PBEsol's difference from HSE06 in a is this error in the core's treatment, so b and the atoms' spins compare the functionals more fairly. The field gradients weren't tested in that way. Quadrupole couplings of B, Zn, Ga, Ge and In may be somewhat off. Searching 61 defects again, with three times the random moves, found a lower state at 7 of their 183 stable charges (4%).", "definitions": "Couplings are for H = S·A·I, with the state's whole spin S, and include the sign of the isotope's magnetic moment. The isotropic part a is the contact term. The axial part b is half of the dipolar principal value of largest size, so an axial tensor has a + 2b along its axis and a − b across it. At g = 2, 28.0 MHz splits a line by 1 mT. Vzz is the electric field gradient's principal value of largest size, and η is |Vxx − Vyy|/|Vzz|. In the methods other than HSE06, b and Vzz are from the principal values whose axes lie nearest to HSE06's. An atom's spin is the net spin, in electrons, of all the space that is nearer to it than to any other atom, so a vacancy's is shared among its neighbours. The parts by angular momentum are those within its PAW sphere, which misses much of a diffuse orbital and can take in some of a neighbour's. Places are in Å from the defect's middle. They and the axes are in the Cartesian frame of the primitive cell below. A small v is a vacancy.", "notes": ["The quadrupole coupling of Al may be somewhat too small, through its PAW file."], "structure_in_HSE06": {"in_words": "One Mg lies on a 6-fold site of Al, with 6 O at 1.94 to 2.12 Å.", "atoms_as_element_x_y_z_spin": ["Mg 0.00 0.00 0.00 -0.01", "O 1.86 0.00 0.55 0.05", "O -1.94 0.00 -0.50 0.02", "O 0.09 1.58 -1.27 0.00", "O 0.09 -1.58 -1.27 0.00", "O -0.33 -1.58 1.36 0.81", "O -0.33 1.59 1.36 0.81"]}, "spin_on_all_atoms_by_element": {"HSE06": {"Al": -0.03, "Mg": -0.01, "O": 2.04}, "DD-PBE0": {"Al": -0.03, "Mg": -0.01, "O": 2.03}, "r²SCAN": {"Al": -0.04, "Mg": -0.01, "O": 2.05}, "PBEsol": {"Al": -0.03, "Mg": -0.01, "O": 2.03}}, "isotopes": {"²⁵Mg": {"I": "5/2", "γ/2π_MHz/T": -2.608, "Q_barn": 0.199, "natural_abundance_percent": 10.0, "tests_on_radicals": {"with s-like spin": {"all_electron_a_in_HSE06_MHz": -177, "VASP's_error_percent": {"HSE06": 0, "r²SCAN": -6, "PBEsol": 0}}, "VASP's_error_in_b_in_HSE06_percent": 1}}, "¹⁷O": {"I": "5/2", "γ/2π_MHz/T": -5.774, "Q_barn": -0.0256, "natural_abundance_percent": 0.038, "tests_on_radicals": {"with s-like spin": {"all_electron_a_in_HSE06_MHz": -275, "VASP's_error_percent": {"HSE06": 3, "r²SCAN": 15, "PBEsol": 6}}, "with pure p spin": {"all_electron_a_in_HSE06_MHz": -58.8, "VASP's_error_percent": {"HSE06": 5, "r²SCAN": 69, "PBEsol": 19}}, "VASP's_error_in_b_in_HSE06_percent": 2}}, "²⁷Al": {"I": "5/2", "γ/2π_MHz/T": 11.103, "Q_barn": 0.1466, "natural_abundance_percent": 100.0, "tests_on_radicals": {"with s-like spin": {"all_electron_a_in_HSE06_MHz": 640, "VASP's_error_percent": {"HSE06": -1, "r²SCAN": -5, "PBEsol": 0}}, "with pure p spin": {"all_electron_a_in_HSE06_MHz": -118, "VASP's_error_percent": {"HSE06": 4, "r²SCAN": 11, "PBEsol": -4}}, "VASP's_error_in_b_in_HSE06_percent": 0}}}, "about_the_shells": "No symmetry was imposed on the runs. The approximate point group has those of the crystal's operations that keep the nearby atoms within 0.07 Å (0.2 Å in a flexible network, if its bonds match), and the main spins and their couplings within 15%, in HSE06 or on a mesh if one was run. Spins and tensors are averaged over it, since the supercell and its k-point often have less symmetry than the defect. Where they split like nuclei by more than that, the group found is too low. A shell is the nuclei of one element that lie about as far from the defect's middle and whose principal values match within about 5% of the largest, by symmetry or by chance. Its values are their mean, and its place, neighbours and axis are those of one of them. Only the defect's own atoms, those with the most spin and the most strongly coupled are given, and none that lies nearly as close to the defect's image in the next cell. The values are for one frozen structure, whose spin can be gathered on fewer atoms than ESR finds. A real centre that hops or tunnels between like distortions shows their average, and one on another of the host's sites may differ.", "approximate_point_group": "Cs", "shells": [{"nucleus": "²⁵Mg", "count": 1, "role": "the defect's own", "place_Å": "0.00 0.00 0.00", "from_the_nearest_atom_with_the_most_spin_Å": 2.11, "neighbours": "6 O at 1.94 to 2.12 Å", "spin_on_each_atom": {"HSE06": -0.007, "DD-PBE0": -0.007, "r²SCAN": -0.007, "PBEsol": -0.005}, "spin_in_its_sphere_in_HSE06": {"s": -0.002, "p": -0.002, "d": -0.001}, "isotropic_a_MHz": {"HSE06": 1.87, "DD-PBE0": 1.88, "r²SCAN": 1.6, "PBEsol": 1.32}, "axial_b_MHz": {"HSE06": 0.12, "DD-PBE0": 0.14, "r²SCAN": 0.07, "PBEsol": 0.05}, "principal_values_in_HSE06_MHz": [2.12, 1.84, 1.66], "axis_of_b_in_HSE06": "0.97 0.00 0.23", "quadrupole_coupling_eQVzz/h_MHz": {"HSE06": -10.2, "DD-PBE0": -10.7, "r²SCAN": -8.89, "PBEsol": -7.32}, "η_in_HSE06": 0.66}, {"nucleus": "¹⁷O", "count": 2, "role": "the one with the most spin in HSE06", "place_Å": "-0.33 -1.58 1.36", "neighbours": "2 Al at 1.83 to 1.97 Å and 1 Mg at 2.11 Å", "spin_on_each_atom": {"HSE06": 0.807, "DD-PBE0": 0.864, "r²SCAN": 0.623, "PBEsol": 0.472}, "spin_in_its_sphere_in_HSE06": {"s": 0.012, "p": 0.648}, "isotropic_a_MHz": {"HSE06": -25.2, "DD-PBE0": -29.2, "r²SCAN": -38.1, "PBEsol": -9.54}, "core's_part_of_a_in_HSE06_MHz": 51.2, "axial_b_MHz": {"HSE06": -61.0, "DD-PBE0": -64.8, "r²SCAN": -47.6, "PBEsol": -34.8}, "principal_values_in_HSE06_MHz": [-147, 36.1, 35.5], "axis_of_b_in_HSE06": "1.00 0.00 -0.04", "quadrupole_coupling_eQVzz/h_MHz": {"HSE06": -13.8, "DD-PBE0": -14.9, "r²SCAN": -10.0, "PBEsol": -6.65}, "η_in_HSE06": 0.31}, {"nucleus": "¹⁷O", "count": 2, "place_Å": "1.77 2.89 0.48", "from_the_nearest_atom_with_the_most_spin_Å": 2.62, "neighbours": "3 Al at 1.77 to 1.87 Å", "spin_on_each_atom": {"HSE06": 0.059, "DD-PBE0": 0.046, "r²SCAN": 0.077, "PBEsol": 0.077}, "spin_in_its_sphere_in_HSE06": {"s": 0.002, "p": 0.053}, "isotropic_a_MHz": {"HSE06": -5.48, "DD-PBE0": -5.69, "r²SCAN": -6.89, "PBEsol": -3.77}, "core's_part_of_a_in_HSE06_MHz": 4.31, "axial_b_MHz": {"HSE06": -5.36, "DD-PBE0": -4.29, "r²SCAN": -6.54, "PBEsol": -6.11}, "principal_values_in_HSE06_MHz": [-16.2, -0.14, -0.12], "axis_of_b_in_HSE06": "0.65 0.38 -0.65", "quadrupole_coupling_eQVzz/h_MHz": {"HSE06": 3.82, "DD-PBE0": 4.03, "r²SCAN": 3.18, "PBEsol": 2.93}, "η_in_HSE06": 0.38}, {"nucleus": "²⁷Al", "count": 2, "place_Å": "0.08 -1.47 3.14", "from_the_nearest_atom_with_the_most_spin_Å": 1.83, "neighbours": "4 O at 1.73 to 1.83 Å", "spin_on_each_atom": {"HSE06": -0.003, "DD-PBE0": -0.003, "r²SCAN": -0.005, "PBEsol": -0.002}, "spin_in_its_sphere_in_HSE06": {"s": -0.003, "p": -0.005, "d": 0.001}, "isotropic_a_MHz": {"HSE06": -11.2, "DD-PBE0": -11.7, "r²SCAN": -10.1, "PBEsol": -7.67}, "axial_b_MHz": {"HSE06": 0.63, "DD-PBE0": 0.68, "r²SCAN": 0.39, "PBEsol": 0.3}, "principal_values_in_HSE06_MHz": [-12.1, -11.6, -9.98], "axis_of_b_in_HSE06": "0.01 -0.09 1.00", "quadrupole_coupling_eQVzz/h_MHz": {"HSE06": 10.3, "DD-PBE0": 10.7, "r²SCAN": 8.81, "PBEsol": 8.14}, "η_in_HSE06": 0.38}, {"nucleus": "¹⁷O", "count": 1, "place_Å": "1.86 0.00 0.55", "from_the_nearest_atom_with_the_most_spin_Å": 2.82, "neighbours": "2 Al at 1.73 Å and 1 Mg at 1.94 Å", "spin_on_each_atom": {"HSE06": 0.051, "DD-PBE0": 0.039, "r²SCAN": 0.077, "PBEsol": 0.089}, "spin_in_its_sphere_in_HSE06": {"s": 0.001, "p": 0.046}, "isotropic_a_MHz": {"HSE06": -4.2, "DD-PBE0": -4.48, "r²SCAN": -5.94, "PBEsol": -3.52}, "core's_part_of_a_in_HSE06_MHz": 3.68, "axial_b_MHz": {"HSE06": -3.41, "DD-PBE0": -2.61, "r²SCAN": -5.37, "PBEsol": -6.16}, "principal_values_in_HSE06_MHz": [-11.0, -2.09, 0.51], "axis_of_b_in_HSE06": "0.75 0.00 -0.66", "quadrupole_coupling_eQVzz/h_MHz": {"HSE06": 3.07, "DD-PBE0": 3.22, "r²SCAN": 2.41, "PBEsol": 1.99}, "η_in_HSE06": 0.18}, {"nucleus": "¹⁷O", "count": 2, "place_Å": "-2.74 -2.88 2.46", "from_the_nearest_atom_with_the_most_spin_Å": 2.95, "neighbours": "3 Al at 1.76 to 1.90 Å", "spin_on_each_atom": {"HSE06": 0.036, "DD-PBE0": 0.025, "r²SCAN": 0.057, "PBEsol": 0.061}, "spin_in_its_sphere_in_HSE06": {"s": 0.001, "p": 0.033}, "isotropic_a_MHz": {"HSE06": -3.04, "DD-PBE0": -2.8, "r²SCAN": -4.8, "PBEsol": -2.52}, "core's_part_of_a_in_HSE06_MHz": 2.64, "axial_b_MHz": {"HSE06": -3.3, "DD-PBE0": -2.44, "r²SCAN": -4.89, "PBEsol": -4.86}, "principal_values_in_HSE06_MHz": [-9.63, 0.31, 0.21], "axis_of_b_in_HSE06": "0.92 0.28 -0.26", "quadrupole_coupling_eQVzz/h_MHz": {"HSE06": 2.44, "DD-PBE0": 2.62, "r²SCAN": 1.9, "PBEsol": 1.77}, "η_in_HSE06": 0.25}, {"nucleus": "²⁷Al", "count": 2, "place_Å": "-0.04 -3.01 0.03", "from_the_nearest_atom_with_the_most_spin_Å": 1.97, "neighbours": "6 O at 1.87 to 1.97 Å", "spin_on_each_atom": {"HSE06": -0.007, "DD-PBE0": -0.006, "r²SCAN": -0.006, "PBEsol": -0.004}, "spin_in_its_sphere_in_HSE06": {"s": -0.002, "p": -0.004, "d": -0.002}, "isotropic_a_MHz": {"HSE06": -7.67, "DD-PBE0": -7.69, "r²SCAN": -6.98, "PBEsol": -5.71}, "axial_b_MHz": {"HSE06": 0.57, "DD-PBE0": 0.63, "r²SCAN": 0.38, "PBEsol": 0.29}, "principal_values_in_HSE06_MHz": [-8.27, -8.21, -6.53], "axis_of_b_in_HSE06": "-0.20 0.76 0.61", "quadrupole_coupling_eQVzz/h_MHz": {"HSE06": 4.65, "DD-PBE0": 4.99, "r²SCAN": 3.51, "PBEsol": 2.88}, "η_in_HSE06": 0.21}, {"nucleus": "¹⁷O", "count": 1, "place_Å": "-2.72 0.00 2.44", "from_the_nearest_atom_with_the_most_spin_Å": 3.06, "neighbours": "3 Al at 1.77 to 1.90 Å", "spin_on_each_atom": {"HSE06": 0.032, "DD-PBE0": 0.025, "r²SCAN": 0.048, "PBEsol": 0.056}, "spin_in_its_sphere_in_HSE06": {"s": 0.001, "p": 0.03}, "isotropic_a_MHz": {"HSE06": -2.29, "DD-PBE0": -2.35, "r²SCAN": -3.6, "PBEsol": -2.04}, "core's_part_of_a_in_HSE06_MHz": 2.45, "axial_b_MHz": {"HSE06": -2.61, "DD-PBE0": -2.01, "r²SCAN": -3.87, "PBEsol": -4.22}, "principal_values_in_HSE06_MHz": [-7.51, 0.94, -0.3], "axis_of_b_in_HSE06": "0.96 0.00 -0.27", "quadrupole_coupling_eQVzz/h_MHz": {"HSE06": 2.33, "DD-PBE0": 2.45, "r²SCAN": 1.92, "PBEsol": 1.78}, "η_in_HSE06": 0.39}], "agreement_between_methods": {"about": "Each is against HSE06. The overlap is 1 − Σ|s − s′|/Σ(|s| + |s′|) over all atoms, and is 1 where their spins are the same. The counts and the mean are over the shells above that have a principal value of 5 MHz or more in HSE06, and the mean is of the changes' sizes, in the principal value whose axis lies nearest to that of HSE06's largest.", "DD-PBE0": {"overlap_of_the_atoms'_spins": 0.94, "shells_with_the_same_sign_of_a": "7 of 7", "same_strongest_shell": true, "mean_change_in_the_largest_principal_value_percent": 10}, "r²SCAN": {"overlap_of_the_atoms'_spins": 0.82, "shells_with_the_same_sign_of_a": "7 of 7", "same_strongest_shell": true, "mean_change_in_the_largest_principal_value_percent": 30}, "PBEsol": {"overlap_of_the_atoms'_spins": 0.67, "shells_with_the_same_sign_of_a": "7 of 7", "same_strongest_shell": true, "mean_change_in_the_largest_principal_value_percent": 31}}, "host_crystal": {"space_group": "C2/m", "primitive_cell_Å": ["0.0000 2.9100 0.0000", "-1.3533 0.0000 5.4554", "5.9045 -1.4550 -0.0128"], "supercell_matrix": [[4, -1, 0], [1, -1, -2], [3, 2, 1]], "nearest_image_Å": 12.9}, "run_times": ["a rough start in PBEsol or PBEsol+U, an HSE06 relaxation, and the couplings in HSE06 and then in the three other methods, in VASP (190 atoms): 6,937 s on 16 vCPUs (AMD EPYC)."]}